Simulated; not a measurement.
{"formula": "(H3O)PF6", "space_group": "P-1", "property": "refractive index and optical absorption", "method": {"name": "r²SCAN+rVV10 by independent particles, moved to HSE06's gap, without excitons, local fields, phonons or spin–orbit coupling", "program": "dft", "known_error": "In our tests on three crystals of molecules or rare-gas atoms the refractive index was 6 to 9% too high, partly because their relaxed cells are denser than the measured ones."}, "notes": ["The onsets rest on HSE06's gap, which is too narrow in such crystals, and leave out excitons, which lower a real edge and so take back much of that error, or reverse it. In our two tests, that gap lay 0.3 and 0.4 eV above the measured edge of absorption.", "The remaining notes are on the crystal's structure and ground state.", "In a crystal of molecules, the gap in r²SCAN+rVV10 was typically 35 to 45% narrower than by G₀W₀ in our tests."], "values": {"refractive_index_at_long_wavelengths": 1.39, "electronic_permittivity": 1.94, "refractive_index_at_589_nm": 1.4, "refractive_index_at_589_nm_by_polarisation": {"at 40° from a": 1.38, "at 40° from b": 1.4, "at 51° from a": 1.41}, "birefringence_at_long_wavelengths": 0.026, "birefringence_at_589_nm": 0.026, "abbe_number": 150, "onset_of_direct_absorption_at_1_per_μm_eV": 10.55, "onset_above_band_gap_eV": 0.74, "onset_of_direct_absorption_at_10_per_μm_eV": 11.07, "direct_absorption_at_589_nm_per_μm": 0, "efficiency_of_an_ideal_solar_cell_0.5_μm_thick_by_direct_absorption_percent": 0.0}, "structure": {"cell": {"a": 4.586, "b": 6.245, "c": 7.132, "alpha": 87.69, "beta": 86.99, "gamma": 78.93}, "sites": [["H", "2i", 0.0707, 0.134, 0.1762], ["H", "2i", 0.1105, 0.3752, 0.2369], ["H", "2i", 0.0965, 0.761, 0.6312], ["P", "2i", 0.4714, 0.7642, 0.2566], ["O", "2i", 0.0257, 0.7297, 0.7611], ["F", "2i", 0.2426, 0.8939, 0.1022], ["F", "2i", 0.1977, 0.8222, 0.4156], ["F", "2i", 0.3555, 0.5408, 0.2161], ["F", "2i", 0.3172, 0.361, 0.5865], ["F", "2i", 0.274, 0.2925, 0.9039], ["F", "2i", 0.4289, 0.0101, 0.7048]], "relaxed_in": "r²SCAN+rVV10", "starting_structure": "a guess, made by putting other elements into another crystal's structure, and relaxing or resizing it with learned potentials"}, "ground_state": {"method": "r²SCAN+rVV10", "program": "dft", "energy_above_hull_meV_per_atom": 0, "magnetic_order": "none"}, "notes_on_the_results": {"notes": ["Every transition is moved up by 1.63 eV, which makes the least direct gap 9.83 eV, as in HSE06. The band gap in HSE06 is 9.80 eV, and without phonons nothing is absorbed between the two.", "The transition across r²SCAN+rVV10's least direct gap, at Γ, is forbidden or nearly so: its Kane energy 2|p|²/m is under 0.01 eV. The first transition at that point whose mean Kane energy is 1 eV or more lies 0.72 eV higher.", "Direct absorption that is under 1 per μm, but can still matter in a thick piece, begins at the least direct gap of 9.83 eV.", "Some polarisation reaches 1 per μm at 10.51 eV, and at 10.66 eV all of them do, a spread of 0.14 eV. The first polarisation lies at 40° from b and the last at 43° from b, 68° apart.", "Up to 17 eV, the mean ε₂, smoothed by 0.1 eV, has peaks of 1.0 at 13.1 eV and 0.90 at 15.0 eV."]}, "run_times": {"this_property": ["HSE06 single point with band energies (22 atoms, 36 k-points, bands at 6 k-points): 28 s on 16 vCPUs (Intel Xeon).", "r²SCAN+rVV10 single point with independent-particle optics (22 atoms, 84 k-points, 116 bands, k·p interpolation between the k-points): 29 s on 16 vCPUs (Intel Xeon).", "r²SCAN+rVV10 single point with independent-particle optics (22 atoms, 84 k-points, 1 k-point for the optics, 43 empty bands): 17 s on 16 vCPUs (Intel Xeon).", "Together these used 20 vCPU-minutes."]}}